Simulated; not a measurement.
{"series": "on bare Al(111): CoCp(CO)₂ loses one CO after another, the first as it arrives from the gas", "what_changes": "the number of ligands already lost", "about": "These values are gathered from the members' own records, and the series may have further members that aren't given here. A pair of members is compared in the methods that have both. The methods disagree on it if two put it in opposite orders, each by more than any stated margin, and it's otherwise too close to tell if one is within that margin. Signs are counted likewise. A percentage is null where the mean size is within the margin. Agreement between methods doesn't show that they're right.", "quantities": [{"quantity": "the barrier from the lowest earlier minimum on the surface to the saddle, in eV", "methods_and_checks": [{"for": ["0"], "about": "Plane-wave PAW DFT on slabs in the DFT code, with no zero-point terms. A learned potential proposed the structures, r²SCAN+rVV10 converged them, and any other method is a single point on those. This sort of step missed our check against measurements. Against 10 barriers from the gas to the dissociation of H₂, CH₄ and NH₃ on elemental metals, derived from experiments, r²SCAN+rVV10 was off by 0.34 eV on average (55% of their mean size), and too low in 9. Of 24 differences over 0.3 eV between those cases, r²SCAN+rVV10 had the right sign in 24, and was off by 0.26 eV (35%) on average. Most of the references are for a rigid face, where ours relaxes. That of H₂ on Ru is on the way in from the gas, where ours is a later saddle. No precursor was checked. RPBE has no dispersion term, so can put a state that dispersion binds, as it does a large adsorbed molecule, far too high. The methods' agreement is therefore also counted without it."}, {"for": ["1"], "about": "Plane-wave PAW DFT on slabs in the DFT code, with no zero-point terms. A learned potential proposed the structures, r²SCAN+rVV10 converged them, and any other method is a single point on those. This sort of step hasn't been checked against measurements. Where 17 of our saddles' energies from the gas were set against experiments, mostly for small molecules on silicon and metals, r²SCAN+rVV10 was off by 0.38 eV on average (70% of their mean size), and too low in 16. On the same structures the error was 0.30 eV (55%) in rev-vdW-DF2, 0.28 eV (51%) in RPBE. RPBE has no dispersion term, so can put a state that dispersion binds, as it does a large adsorbed molecule, far too high. The methods' agreement is therefore also counted without it."}], "members": [{"member": "0", "note": "Its own record lists a doubt.", "r²SCAN+rVV10": 1.07, "rev-vdW-DF2": 1.04, "RPBE": 0.93}, {"member": "1", "r²SCAN+rVV10": 0.62, "rev-vdW-DF2": 0.53, "RPBE": 0.64}], "agreement": {"margin": 0.03, "all methods but RPBE": {"on_each_member's_sign": {"agree": 2, "disagree": 0}, "on_each_pair's_order": {"agree": 1, "disagree": 0}}, "all methods": {"on_each_member's_sign": {"agree": 2, "disagree": 0}, "on_each_pair's_order": {"agree": 1, "disagree": 0}}, "rev-vdW-DF2 against r²SCAN+rVV10": {"on_each_member's_sign": {"agree": 2, "disagree": 0}, "on_each_pair's_order": {"agree": 1, "disagree": 0}, "mean_difference": -0.06, "mean_absolute_difference_as_percent_of_the_mean_size": 7.1, "mean_absolute_difference_in_changes_between_members_as_percent_of_their_mean_size": 13.3}, "RPBE against r²SCAN+rVV10": {"on_each_member's_sign": {"agree": 2, "disagree": 0}, "on_each_pair's_order": {"agree": 1, "disagree": 0}, "mean_difference": -0.06, "mean_absolute_difference_as_percent_of_the_mean_size": 9.5, "mean_absolute_difference_in_changes_between_members_as_percent_of_their_mean_size": 35.6}}}, {"quantity": "the largest rise on the whole way from the reactants to the products, any desorption included, in eV", "methods_and_checks": [{"for": ["0"], "about": "Plane-wave PAW DFT on slabs in the DFT code, with no zero-point terms. A learned potential proposed the structures, r²SCAN+rVV10 converged them, and any other method is a single point on those. This sort of step missed our check against measurements. Against 10 barriers from the gas to the dissociation of H₂, CH₄ and NH₃ on elemental metals, derived from experiments, r²SCAN+rVV10 was off by 0.34 eV on average (55% of their mean size), and too low in 9. Of 24 differences over 0.3 eV between those cases, r²SCAN+rVV10 had the right sign in 24, and was off by 0.26 eV (35%) on average. Most of the references are for a rigid face, where ours relaxes. That of H₂ on Ru is on the way in from the gas, where ours is a later saddle. No precursor was checked. RPBE has no dispersion term, so can put a state that dispersion binds, as it does a large adsorbed molecule, far too high. The methods' agreement is therefore also counted without it."}, {"for": ["1"], "about": "Plane-wave PAW DFT on slabs in the DFT code, with no zero-point terms. A learned potential proposed the structures, r²SCAN+rVV10 converged them, and any other method is a single point on those. This sort of step hasn't been checked against measurements. Where 17 of our saddles' energies from the gas were set against experiments, mostly for small molecules on silicon and metals, r²SCAN+rVV10 was off by 0.38 eV on average (70% of their mean size), and too low in 16. On the same structures the error was 0.30 eV (55%) in rev-vdW-DF2, 0.28 eV (51%) in RPBE. RPBE has no dispersion term, so can put a state that dispersion binds, as it does a large adsorbed molecule, far too high. The methods' agreement is therefore also counted without it."}], "members": [{"member": "0", "note": "Its own record lists a doubt.", "r²SCAN+rVV10": 1.07, "rev-vdW-DF2": 1.04, "RPBE": 0.93}, {"member": "1", "r²SCAN+rVV10": 0.62, "rev-vdW-DF2": 0.53, "RPBE": 0.64}], "agreement": {"margin": 0.03, "all methods but RPBE": {"on_each_member's_sign": {"agree": 2, "disagree": 0}, "on_each_pair's_order": {"agree": 1, "disagree": 0}}, "all methods": {"on_each_member's_sign": {"agree": 2, "disagree": 0}, "on_each_pair's_order": {"agree": 1, "disagree": 0}}, "rev-vdW-DF2 against r²SCAN+rVV10": {"on_each_member's_sign": {"agree": 2, "disagree": 0}, "on_each_pair's_order": {"agree": 1, "disagree": 0}, "mean_difference": -0.06, "mean_absolute_difference_as_percent_of_the_mean_size": 7.1, "mean_absolute_difference_in_changes_between_members_as_percent_of_their_mean_size": 13.3}, "RPBE against r²SCAN+rVV10": {"on_each_member's_sign": {"agree": 2, "disagree": 0}, "on_each_pair's_order": {"agree": 1, "disagree": 0}, "mean_difference": -0.06, "mean_absolute_difference_as_percent_of_the_mean_size": 9.5, "mean_absolute_difference_in_changes_between_members_as_percent_of_their_mean_size": 35.6}}}, {"quantity": "the reaction energy, in eV", "methods_and_checks": [{"for": ["0"], "about": "Plane-wave PAW DFT on slabs in the DFT code, with no zero-point terms. A learned potential proposed the structures, r²SCAN+rVV10 converged them, and any other method is a single point on those. This sort of step missed our check against measurements. Against 10 barriers from the gas to the dissociation of H₂, CH₄ and NH₃ on elemental metals, derived from experiments, r²SCAN+rVV10 was off by 0.34 eV on average (55% of their mean size), and too low in 9. Of 24 differences over 0.3 eV between those cases, r²SCAN+rVV10 had the right sign in 24, and was off by 0.26 eV (35%) on average. Most of the references are for a rigid face, where ours relaxes. That of H₂ on Ru is on the way in from the gas, where ours is a later saddle. No precursor was checked. RPBE has no dispersion term, so can put a state that dispersion binds, as it does a large adsorbed molecule, far too high. The methods' agreement is therefore also counted without it."}, {"for": ["1"], "about": "Plane-wave PAW DFT on slabs in the DFT code, with no zero-point terms. A learned potential proposed the structures, r²SCAN+rVV10 converged them, and any other method is a single point on those. This sort of step hasn't been checked against measurements. Where 17 of our saddles' energies from the gas were set against experiments, mostly for small molecules on silicon and metals, r²SCAN+rVV10 was off by 0.38 eV on average (70% of their mean size), and too low in 16. On the same structures the error was 0.30 eV (55%) in rev-vdW-DF2, 0.28 eV (51%) in RPBE. RPBE has no dispersion term, so can put a state that dispersion binds, as it does a large adsorbed molecule, far too high. The methods' agreement is therefore also counted without it."}], "members": [{"member": "0", "note": "Its own record lists a doubt.", "r²SCAN+rVV10": -0.7, "rev-vdW-DF2": -0.74, "RPBE": 0.45}, {"member": "1", "r²SCAN+rVV10": 0.17, "rev-vdW-DF2": 0.09, "RPBE": 0.37}], "agreement": {"margin": 0.03, "all methods but RPBE": {"on_each_member's_sign": {"agree": 2, "disagree": 0}, "on_each_pair's_order": {"agree": 1, "disagree": 0}}, "all methods": {"on_each_member's_sign": {"agree": 1, "disagree": 1}, "on_each_pair's_order": {"agree": 0, "disagree": 1}}, "rev-vdW-DF2 against r²SCAN+rVV10": {"on_each_member's_sign": {"agree": 2, "disagree": 0}, "on_each_pair's_order": {"agree": 1, "disagree": 0}, "mean_difference": -0.06, "mean_absolute_difference_as_percent_of_the_mean_size": 13.8, "mean_absolute_difference_in_changes_between_members_as_percent_of_their_mean_size": 4.6}, "RPBE against r²SCAN+rVV10": {"on_each_member's_sign": {"agree": 1, "disagree": 1}, "on_each_pair's_order": {"agree": 0, "disagree": 1}, "mean_difference": 0.675, "mean_absolute_difference_as_percent_of_the_mean_size": 155.2, "mean_absolute_difference_in_changes_between_members_as_percent_of_their_mean_size": 109.2}}}]}